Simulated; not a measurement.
{"formula": "Ac5Os2O12", "space_group": "C2/m", "property": "Bader charges", "method": {"name": "r²SCAN, with Bader's analysis of the density", "program": "our DFT code", "known_error": "In our tests on over 100 crystals, our DFT code's and VASP's mean charges of an element differed by 0.01 e in the median, and by about 0.3 e at most, in perchlorates, where our DFT code's match a calculation with all the electrons."}, "notes": ["Sites are numbered by element in the order of the structure's list, and are given only where an element's atoms differ by 0.05 e or more.", "A Bader charge is not an oxidation state: in a salt it's usually smaller, and in an alloy it also counts how the atoms share the space.", "Our own script averages the atoms' charges, and gives any maximum of the density on a bond between two like atoms of a non-metal or metalloid to those atoms.", "The values leave out spin–orbit coupling.", "The remaining notes are on the crystal's structure and ground state.", "With spin–orbit coupling a gap in r²SCAN is usually too narrow, so it needn't be nearer the real one than the gap without.", "The magnetic orders were compared without spin–orbit coupling, which is strong on Os, and can change which is lowest.", "r²SCAN can choose the wrong magnetic order, or give one to a crystal that really has none."], "caution": "The crystal's structure or ground state is in some doubt; see the notes after the results.", "structure": {"cell": {"a": 13.536, "b": 5.893, "c": 8.228, "beta": 107.67}, "sites": [["Ac", "2a", 0, 0, 0], ["Ac", "4i", 0.3128, 0, 0.6644], ["Ac", "4i", 0.3121, 0, 0.1488], ["Os", "4h", 0, 0.2175, 0.5], ["O", "4i", 0.0011, 0, 0.6867], ["O", "4i", 0.5004, 0, 0.6515], ["O", "8j", 0.1535, 0.2414, 0.5748], ["O", "8j", 0.1561, 0.2504, 0.0792]], "relaxed_in": "r²SCAN", "starting_structure": "a calculated one from the Alexandria database"}, "values": {"mean_charges_e": {"Ac": 2.27, "Os": 2.04, "O": -1.28}, "charges_of_unlike_sites_e": {"O1": -1.08, "O2": -1.19, "O3": -1.25, "O4": -1.47}, "mean_basin_volumes_Å3": {"Ac": 22.4, "Os": 11.4, "O": 14.8}}, "ground_state": {"method": "r²SCAN", "program": "our DFT code", "energy_above_hull_meV_per_atom": 71, "magnetic_order": "antiferromagnetic"}, "notes_on_the_results": {"notes": ["The remaining notes are on the crystal's structure and ground state.", "The ground state's band edges weren't searched for again with spin–orbit coupling, so its gap with that may be too wide.", "Without a U, the gap in r²SCAN of a compound with moments on an open d shell can be several times too narrow."]}, "run_times": {"this_property": ["Our DFT code, r²SCAN single point with Bader charges (38 atoms, 120 k-points, spin-polarised): 4.0 min on 16 vCPUs (Intel Xeon)."]}}